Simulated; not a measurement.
{"formula": "K2Cd2Si2O7", "space_group": "P-31m", "property": "Bader charges", "method": {"name": "r²SCAN, with Bader's analysis of the density", "program": "our DFT code", "known_error": "In our tests on over 100 crystals, our DFT code's and VASP's mean charges of an element differed by 0.01 e in the median, and by about 0.3 e at most, in perchlorates, where our DFT code's match a calculation with all the electrons."}, "notes": ["Sites are numbered by element in the order of the structure's list, and are given only where an element's atoms differ by 0.05 e or more.", "A Bader charge is not an oxidation state: in a salt it's usually smaller, and in an alloy it also counts how the atoms share the space.", "Our own script averages the atoms' charges, and gives any maximum of the density on a bond between two like atoms of a non-metal or metalloid to those atoms.", "The remaining notes are on the crystal's structure and ground state.", "The gap in r²SCAN is typically 20 to 30% too narrow, by our tests."], "values": {"mean_charges_e": {"K": 0.85, "Cd": 1.36, "Si": 3.3, "O": -1.57}, "charges_of_unlike_sites_e": {"O1": -1.71, "O2": -1.55}, "mean_basin_volumes_Å3": {"K": 17.0, "Cd": 13.7, "Si": 2.9, "O": 14.6}}, "structure": {"cell": {"a": 5.344, "c": 6.849}, "sites": [["K", "2c", "1/3", "2/3", 0], ["Cd", "2d", "1/3", "2/3", 0.5], ["Si", "2e", 0, 0, 0.2443], ["O", "1a", 0, 0, 0], ["O", "6k", 0.2959, 0, 0.3019]], "relaxed_in": "r²SCAN", "starting_structure": "a calculated one, made by putting other elements into a structure from the Materials Project or the Crystallography Open Database and relaxing it with the learned potential PET-OMat"}, "ground_state": {"method": "r²SCAN", "program": "our DFT code", "energy_above_hull_meV_per_atom": 0, "magnetic_order": "none"}, "run_times": {"this_property": ["Our DFT code, r²SCAN single point with Bader charges (13 atoms, 294 k-points): 16 s on 4 vCPUs (Intel Xeon)."]}}